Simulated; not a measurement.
{"formula": "Am2Pd2Zn", "space_group": "Immm", "property": "plasma frequency and Fermi velocity", "method": {"name": "r²SCAN", "program": "The DFT code and BoltzTraP2 26.3.1", "known_error": "In our tests on 28 metals, its plasma frequencies missed the measured ones by 13% in the median and were mostly too high, most of all in the magnets Fe and FeSn, at 1.7 and 2.6 times the measured."}, "notes": ["BoltzTraP2 interpolated the bands from 298 irreducible k-points. The sums over the Fermi surface are at 300 K, without spin–orbit coupling. The plasma frequency is Drude's, unscreened. All electrons are taken to have one mean free path λ, which isn't calculated. Correlations that make electrons heavier are left out.", "In reality an actinide's 5f bands are much changed by spin–orbit coupling and by correlation, which are left out, so these figures are only a rough guide wherever those bands reach the Fermi level.", "These are the figures of the magnetic order that is given, and can change much with that order.", "The remaining notes are on the crystal's structure and ground state.", "Rough estimates, from structures that learned potentials relaxed, put some other structures of this formula higher, and DFT didn't calculate them.", "Nearly all the compounds of Am from which the hull is built are copies of like elements' compounds, so a missing competing phase is likelier than usual.", "A partly filled 5f shell has several states in r²SCAN, and a calculation can end in one that is up to 0.1 eV per atom above the lowest, with another gap and another ranking of the magnetic orders. In our tests, r²SCAN's volumes for metals with moments on americium ran from 4 to 15% too large. In our tests against measurement, r²SCAN bound trivalent americium too weakly, by about 0.8 eV for each Am atom, and tetravalent by 0.4. So it can make americium divalent where it really isn't.", "The ground state's moments on americium are the spins alone, without the orbital moments that spin–orbit coupling brings. In trivalent americium, the usual kind, the orbital moment cancels the spin, so americium may really have no moment.", "DFT can miss strong correlation in the 5f bands of americium, so the real states at the Fermi level may be quite different.", "r²SCAN can give a metal moments that are too large, or that the real one lacks, and can choose the wrong order."], "caution": "The crystal's structure or ground state is in some doubt; see the notes after the results.", "structure": {"cell": {"a": 4.322, "b": 5.648, "c": 8.966}, "sites": [["Am", "4i", 0, 0, 0.3008], ["Pd", "4g", 0, 0.2561, 0], ["Zn", "2b", 0, 0.5, 0.5]], "relaxed_in": "r²SCAN", "starting_structure": "a guess, made by putting other elements into another crystal's structure, with its cell estimated from like compounds, by learned potentials and a fit to DFT's volumes"}, "values": {"plasma_frequency_eV": 3.89, "rms_fermi_velocity_1e5_m_per_s": 4.54, "resistivity_times_mean_free_path_1e-16_ohm_m2": 17.5, "lowest_plasma_frequency_eV": 3.21, "highest_plasma_frequency_eV": 4.6, "resistivity_times_mean_free_path_along_best_axis_1e-16_ohm_m2": 13.8, "resistivity_times_mean_free_path_along_worst_axis_1e-16_ohm_m2": 23.5, "spin_polarisation_of_current_percent": -48}, "ground_state": {"method": "r²SCAN", "program": "dft", "energy_above_hull_meV_per_atom": 0, "magnetic_order": "ferromagnetic"}, "notes_on_the_results": {"notes": ["The plasma frequency is 4.60 eV along a, 3.75 along b and 3.21 along c, with a root mean square of 3.89.", "The resistivity times λ is 13.8 × 10⁻¹⁶ Ω m² along a, 17.6 along b and 23.5 along c, with a harmonic mean of 17.5.", "The mean plasma frequency is 1.98 eV for the majority spin and 3.35 eV for the minority spin, which add in squares. In these sums the two spins have 0.42 and 0.20 states per eV and atom, with root-mean-square velocities of 2.81 and 6.84 × 10⁵ m/s. With one relaxation time, the current's spin polarisation is 48%, in favour of the minority spin.", "The remaining notes are on the crystal's structure and ground state.", "Spin–orbit coupling takes the ground state's density of states at the Fermi level from 0.62 to 1.08 per eV per atom. So large a change may come from a sharp peak, and is then unreliable."]}, "run_times": {"this_property": ["r²SCAN single point with band energies, 3 runs (5 atoms, 864 k-points, spin-polarised): from 25 s (bands at 136 k-points) to 69 s (bands at 320 k-points) on 16 vCPUs, summing to 2.5 min.", "BoltzTraP2, band interpolation and Boltzmann transport, 2 runs (5 atoms, 15 bands): 21 s (136 irreducible k-points) and 21 s (298 irreducible k-points) on 4 vCPUs (AMD EPYC).", "Together these used 42 vCPU-minutes."]}}